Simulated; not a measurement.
{"formula": "Ta2W", "space_group": "Cmcm", "property": "electric field gradients and quadrupole couplings", "method": {"name": "r²SCAN", "program": "dft", "known_error": "In our tests on 74 crystals, 83 quadrupole couplings of various elements lay typically 10% from the measured ones, and within 25% four times in five, though small ones can be far off."}, "notes": ["The gradients are for atoms at rest. Vzz is the tensor's principal value of largest size. A coupling is the size of eQVzz/h, for the isotope's tabulated quadrupole moment Q (Stone, IAEA, INDC(NDS)-0833, 2021). A site's number counts its element's sites in the structure's order.", "Spin–orbit coupling is left out, which can move the gradients at and beside Ta and W. In our tests it moved some heavy elements' by next to nothing, and Bi's in Bi₂Se₃ by over half.", "We haven't compared a gradient at W with measurement, so the known error doesn't cover it."], "caution": "Some of these results are doubtful; see the notes after them.", "values": {"sites": {"Ta1": {"Vzz_1e21_V_per_m2": -5.57, "asymmetry": 0.22, "Vzz_axis": "along c", "isotope": "181Ta", "quadrupole_coupling_size_MHz": 427, "highest_NQR_line_MHz": 91.0}, "Ta2": {"Vzz_1e21_V_per_m2": 5.2, "asymmetry": 0.17, "Vzz_axis": "along c", "isotope": "181Ta", "quadrupole_coupling_size_MHz": 398, "highest_NQR_line_MHz": 85.1}, "W": {"Vzz_1e21_V_per_m2": -1.41, "asymmetry": 0.91}}}, "structure": {"cell": {"a": 3.252, "b": 13.705, "c": 4.637}, "sites": [["Ta", "4c", 0, 0.0803, 0.25], ["Ta", "4c", 0, 0.7555, 0.25], ["W", "4c", 0, 0.416, 0.25]], "relaxed_in": "r²SCAN", "starting_structure": "a calculated one from the Alexandria database"}, "ground_state": {"method": "r²SCAN", "program": "dft", "energy_above_hull_meV_per_atom": 0, "magnetic_order": "none"}, "notes_on_the_results": {"notes": ["By Löwdin's projections, Ta1's d orbitals hold 4.06 electrons, and dxy + dx²−y² − (dxz + dyz)/2 − dz² is 0.00, with z along the axis of Vzz; Ta2's d orbitals hold 4.14 electrons, and dxy + dx²−y² − (dxz + dyz)/2 − dz² is +0.01, with z along the axis of Vzz. These counts move charge from anions to cations, so they compare only between sites with like neighbours, and to about 0.03 electron. A positive imbalance makes Vzz more positive, but uneven p orbitals, which aren't counted, often outweigh it.", "At W, a coarser mesh of k-points may change the gradient by up to a quarter, or by 0.04 × 10²¹ V/m² where it is small.", "Where the asymmetry is near 1, Vzz's sign and axis say little."]}, "run_times": {"this_property": ["r²SCAN single point with electric field gradients (6 atoms, 4,200 k-points): 14 s on 16 vCPUs (AMD EPYC).", "r²SCAN single point with electric field gradients (6 atoms, 1,750 k-points): 24 s on 4 vCPUs (AMD EPYC).", "r²SCAN single point (6 atoms, 900 k-points): 20 s on 4 vCPUs (AMD EPYC).", "Together these used 6.7 vCPU-minutes."]}}